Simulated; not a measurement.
{"formula": "FeSn2(CN)6", "space_group": "P-3", "property": "orbital make-up of the electronic states", "method": {"name": "r²SCAN+rVV10, with Löwdin's projections of the states", "program": "our DFT code", "known_error": "In our tests on 61 crystals, our DFT code and VASP agreed within 0.05 eV on a centre and 1 point on a share nine times in ten, but another choice of orbitals often changes a share by 10 to 60% of itself, and typically moves a centre by 0.1 eV, or by 0.3 for an early metal's d and 0.7 for a metal's p."}, "notes": ["Our DFT code projects the states on free atoms' orbitals, made orthogonal by Löwdin's method, and our own script averages over energy, so counts and shares are approximate.", "A shell's centre is the mean energy of the middle 80% of its filled states, over all its element's atoms, and its marks are the means around their 10% and 90% points. Its count includes its share of the bonds, so a formally empty shell has one too.", "What a shell has below the lowest energy that is counted, as in the 2s bands of N, O and F, is left out, so its count can be short.", "Energies are from the valence-band top, and states are counted down to −12 eV, or −17 for Sn 5s. A shell may have gaps between its marks, so its centre is a mean and needn't be a level. Weight in a distant band can pull a mark far out, and the centre too.", "The shares of the highest filled and the lowest empty state are means over any states that are degenerate with them. Those within 0.3 eV can differ, since a flatter band nearby can outweigh that state.", "The rest of the states lies in shells that aren't named, such as most elements' outer s, or in no orbital, as between the atoms. Most metals' empty p shells aren't projected on, so their neighbours' counts and shares take in part of that weight.", "These states are calculated without spin–orbit coupling, which would split Sn 5p.", "The remaining notes are on the crystal's structure and ground state.", "The gap in r²SCAN+rVV10 is typically 20 to 30% too narrow, by our tests."], "structure": {"cell": {"a": 7.132, "c": 5.217}, "sites": [["Fe", "1a", 0, 0, 0], ["Sn", "2d", "1/3", "2/3", 0.4143], ["C", "6g", 0.0775, 0.2459, 0.8002], ["N", "6g", 0.1217, 0.4038, 0.6859]], "relaxed_in": "r²SCAN+rVV10", "starting_structure": "a calculated one from the Materials Project"}, "values": {"filled_shells": {"Fe 3d": {"electrons_per_atom": 6.8, "centre_eV": -1.74, "lower_mark_eV": -5.3, "upper_mark_eV": -0.2}, "Sn 5s": {"electrons_per_atom": 1.7, "centre_eV": -3.84, "lower_mark_eV": -9.0, "upper_mark_eV": -0.7}, "Sn 5p": {"electrons_per_atom": 1.3, "centre_eV": -3.73, "lower_mark_eV": -7.4, "upper_mark_eV": -0.8}, "C 2p": {"electrons_per_atom": 2.4, "centre_eV": -4.07, "lower_mark_eV": -6.6, "upper_mark_eV": -2.4}, "N 2p": {"electrons_per_atom": 3.8, "centre_eV": -3.98, "lower_mark_eV": -7.6, "upper_mark_eV": -1.6}}, "shares_within_0.3_eV_of_the_valence_band_top_percent": {"Fe 3d": 61, "N 2p": 25, "Sn 5s": 7, "Sn 5p": 4, "C 2p": 1, "the rest": 1}, "shares_within_0.3_eV_of_the_conduction_band_bottom_percent": {"Sn 5p": 39, "C 2p": 33, "N 2p": 10, "Fe 3d": 8, "the rest": 10}, "shares_of_the_highest_filled_state_percent": {"Fe 3d": 54, "N 2p": 26, "Sn 5s": 12, "Sn 5p": 3, "C 2p": 3, "the rest": 1}, "shares_of_the_lowest_empty_state_percent": {"Sn 5p": 40, "C 2p": 27, "Fe 3d": 14, "N 2p": 8, "the rest": 11}}, "ground_state": {"method": "r²SCAN+rVV10", "program": "our DFT code", "energy_above_hull_meV_per_atom": 249, "magnetic_order": "none"}, "run_times": {"this_property": ["Our DFT code, r²SCAN+rVV10 single point with density of states (15 atoms, 80 k-points, 891-point k-mesh for the density of states): 16 s on 16 vCPUs (AMD EPYC)."]}}